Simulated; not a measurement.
{"formula": "Nb2Co2AlBi", "space_group": "I-42d", "property": "elastic stiffness", "method": {"name": "r²SCAN, from the stresses under strains of about 1% with the atoms relaxed, at 0 K", "program": "dft", "known_error": "In our tests of r²SCAN on semiconductors and insulators without moments, the bulk modulus was typically 6% from the measured one (167 crystals), and the shear modulus 4%, mostly too high (57)."}, "notes": ["The constants are the independent ones, in Voigt's notation, with x along a and y in the plane of a and b.", "The first three moduli are a polycrystal's, as Hill's means of Reuss's and Voigt's bounds, and they give the sound speeds and the Debye temperature. The hydrostatic bulk modulus is a single crystal's, in the limit of zero pressure. The minimum conductivity is Cahill's estimate of what vibrations alone would carry in the same solid fully disordered, at high temperature, and isn't the crystal's.", "An elastically stable crystal can still have unstable vibrations.", "The values leave out spin–orbit coupling.", "The remaining notes are on the crystal's structure and ground state.", "r²SCAN puts the magnetic metals Cr, Fe and Co too low in energy beside many of their compounds, so one that has been made can seem unstable, most of all where that element is among its competing phases.", "In an intermetallic compound, boride, carbide or silicide of a transition metal, the gap in r²SCAN can be too wide as well as too narrow."], "values": {"bulk_modulus_GPa": 159, "shear_modulus_GPa": 84.6, "young_modulus_GPa": 216, "poisson_ratio": 0.27, "elastically_stable": true, "elastic_constants_GPa": {"C11": 301, "C12": 93.1, "C13": 88.4, "C33": 292, "C44": 72.9, "C66": 74.9}, "density_g_per_cm3": 8.75, "hydrostatic_bulk_modulus_GPa": 159, "bulk_modulus_bounds_GPa": [159, 159], "shear_modulus_bounds_GPa": [83.4, 85.8], "universal_anisotropy_index": 0.15, "bulk_over_shear_modulus": 1.88, "young_moduli_along_x_y_z_GPa": [259, 259, 252], "linear_compressibilities_along_x_y_z_per_TPa": [2.04, 2.04, 2.19], "longitudinal_sound_speed_km_per_s": 5.58, "transverse_sound_speed_km_per_s": 3.11, "mean_sound_speed_km_per_s": 3.46, "debye_temperature_K": 400, "minimum_lattice_thermal_conductivity_W_per_m_K": 0.99}, "structure": {"cell": {"a": 5.896, "c": 11.782}, "sites": [["Nb", "8c", 0, 0, 0.2409], ["Co", "8d", 0.2343, 0.25, 0.125], ["Al", "4a", 0, 0, 0], ["Bi", "4b", 0, 0, 0.5]], "relaxed_in": "r²SCAN", "starting_structure": "a calculated one from the Open Quantum Materials Database"}, "ground_state": {"method": "r²SCAN", "program": "dft", "energy_above_hull_meV_per_atom": 144, "magnetic_order": "none"}, "run_times": {"this_property": ["r²SCAN relaxation in a fixed cell for the elastic constants, 4 runs (12 atoms, 5×5×5 k-mesh, 4 steps): 9 to 28 s each on 16 vCPUs, summing to 67 s."]}}